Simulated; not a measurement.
{"formula": "CaY2Ge4O12", "space_group": "Cmme", "property": "large polarons", "method": {"name": "r²SCAN, by Fröhlich's model and Feynman's solution of it, from the band masses, the Born charges and the vibrations at Γ", "program": "dft", "known_error": "In our tests on six simple semiconductors and halides, the electrons' coupling lay within 20% of the value that follows from measurements in five (listed by Devreese, arXiv:cond-mat/0004497) and was half of it in CuCl (whose measured phonon we took from memory), and holes, edges of d or f bands and compounds of Pb, Bi or Po weren't tested."}, "notes": ["Masses are in electron masses, at the polar phonons' energy from each band edge, and α is the Fröhlich coupling. The model leaves out short-range forces, which can trap a carrier whatever its α.", "Here k is in the reciprocal vectors of the cell that is given.", "The remaining notes are on the crystal's structure and ground state.", "The gap in r²SCAN is typically 20 to 30% too narrow, by our tests."], "structure": {"cell": {"a": 14.159, "b": 14.182, "c": 5.071}, "sites": [["Ca", "4c", 0, 0, 0], ["Y", "4a", 0.25, 0, 0], ["Y", "4e", 0.25, 0.25, 0], ["Ge", "16o", 0.1141, 0.1356, 0.4959], ["O", "8m", 0, 0.1304, 0.6478], ["O", "8n", 0.126, 0.25, 0.336], ["O", "16o", 0.1224, 0.0546, 0.2465], ["O", "16o", 0.1927, 0.1347, 0.7572]], "relaxed_in": "r²SCAN", "starting_structure": "a calculated one from the Materials Project"}, "values": {"electron_frohlich_coupling": 2.42, "electron_polaron_binding_meV": 140, "electron_polaron_mass_m_e": 0.73, "hole_frohlich_coupling": 7.66, "hole_polaron_binding_meV": null, "hole_polaron_mass_m_e": null, "mean_longitudinal_polar_phonon_meV": 56}, "ground_state": {"method": "r²SCAN", "program": "dft", "energy_above_hull_meV_per_atom": 14, "magnetic_order": "none"}, "notes_on_the_results": {"notes": ["ε∞ is 3.29 and ε₀ is 12.2, and 1/ε∞ − 1/ε₀, as a mean over directions, is 0.221. The longitudinal polar modes that screen most lie between 23 and 108 meV. One mean stands for them only roughly.", "Electrons, at Γ: the conductivity mass is 0.45, and α uses ⟨√m⟩² = 0.44. Summed over the polar modes, α is 2.42, and with a mean phonon of 56 meV the length √(ħ/2mω) is 12.4 Å. The polaron is bound by 140 meV, and its mass is 0.73.", "Holes, at Γ: the conductivity mass is 3.2, and α uses ⟨√m⟩² = 4.7. Summed over the polar modes, α is 7.66, and with a mean phonon of 57 meV the length √(ħ/2mω) is 3.8 Å. The polaron is bound by 524 meV, and its mass is 140. With the band's anisotropy, the coupling adds to the polaron's mass, to first order, as α = 10.58 would in a round band. By direction and band, the masses run from about 1.5 to 16 or more, so one mass stands for them only roughly. The polaron's binding and mass count as no value, since so strongly coupled a carrier may well trap itself and hop, which a large polaron's model doesn't describe. The conductivity mass and the polaron's mass are unsure, since they depend on how the band is interpolated and averaged between the calculated directions. Another valley at a point near k = (0, 1, 0.26), 0.07 eV further from the gap, is left out.", "Each band within 0.12 eV of an edge is calculated out to 0.4 Å⁻¹ from it, and interpolated smoothly between the calculated directions. The conductivity mass is from the carriers' mean squared speed in those bands, by Boltzmann's weights. Their kT is set to two fifths of the phonons' energy, so that a parabolic band's current would be carried at that energy.", "For the coupling and the range of masses, a band is taken as a parabola in each direction, which understates α and the polaron's mass where it flattens further out. Where it doesn't reach the phonons' energy, the parabola is fitted where it comes nearest to that, and is rough. In the coupling, a split-off band counts by its Boltzmann factor at 300 K, or is left out if it's over 0.04 eV away and flat in some direction. A polaron's mass is the conductivity mass times the factor that Feynman's whole solution gives for the ellipsoid that best fits its band."]}, "run_times": {"this_property": ["r²SCAN DFPT Γ-point phonons, permittivity and Born charges with their ground state (38 atoms, 24 k-points, further k-points of its own for the field's response): 3.4 min on 16 vCPUs (Intel Xeon).", "r²SCAN single point with band energies, 4 runs (38 atoms, 24 k-points): from 5 s (bands at 7 k-points) to 62 s (bands at 56 k-points) on 16 vCPUs, summing to 97 s.", "Together these used 81 vCPU-minutes."]}}